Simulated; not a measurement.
{"formula": "K4Au2BiAs", "space_group": "Amm2", "property": "band gap", "method": {"name": "HSE06, without phonons or spin–orbit coupling, but for the values that name the coupling", "program": "dft", "known_error": "In our tests on 56 compounds of Tl, Pb or Bi, HSE06 without spin–orbit coupling missed the measured gap by 0.5 eV on average, and was usually too wide."}, "notes": ["The change that spin–orbit coupling makes to the gap is from HSE06 made self-consistent with it.", "In our tests on 16 gaps under 4 eV, HSE06 with the coupling was 0.2 eV narrower than measured on average, and it can be 1 eV narrower in an ionic crystal.", "Coordinates of k are in the reciprocal axes of the conventional cell."], "structure": {"cell": {"a": 6.43, "b": 10.211, "c": 7.705}, "sites": [["K", "4d", 0, 0.1646, 0], ["K", "4e", 0.5, 0.178, 0.3267], ["Au", "4c", 0.2677, 0, 0.6855], ["Bi", "2a", 0, 0, 0.4093], ["As", "2b", 0.5, 0, 0.9461]], "relaxed_in": "r²SCAN+rVV10", "starting_structure": "a calculated one from the Open Quantum Materials Database"}, "values": {"band_gap_eV": 1.52, "gap_type": "indirect", "valence_top_at": "zone-boundary point k = (0, 1, 0)", "conduction_bottom_at": "Γ", "least_direct_gap_eV": 1.59, "least_direct_gap_at": "Γ", "band_gap_with_spin_orbit_eV": 1.36, "least_direct_gap_with_spin_orbit_eV": 1.4}, "ground_state": {"method": "r²SCAN+rVV10", "program": "dft", "energy_above_hull_meV_per_atom": 8, "band_gap_eV": 1.23, "band_gap_with_spin_orbit_eV": 1.07, "magnetic_order": "none"}, "run_times": {"this_property": ["HSE06 single point with band energies, 2 runs (8 atoms): 11 s (3×3×3 k-mesh, bands at 3 k-points) and 36 s (105 k-points, bands at 6 k-points) on 16 vCPUs.", "HSE06+SOC single point with band energies (8 atoms, 3×3×3 k-mesh, bands at 3 k-points): 63 s on 16 vCPUs (AMD EPYC).", "Together these used 29 vCPU-minutes."]}}